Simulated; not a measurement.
{"property": "XPS core-level shifts at a defect", "host": "hexagonal La₂O₃", "formula": "La2O3", "space_group": "P-3m1", "defect": "Al on a site of La next to a vacancy of O", "symbol": "Al_La–v_O(+2)", "charge": 2, "series": ["Core-level shifts of Al in hexagonal La₂O₃", "Core-level shifts of the host's atoms around a guest on a site of La next to a vacancy of O in hexagonal La₂O₃"], "method": "Every value is calculated by DFT, and not measured, in the plane-wave PAW program VASP 6.6.1. The cell has 120 sites, on a lattice from r²SCAN in our DFT code, with one mean-value k-point, a cutoff of 410 eV and the PAW files Al_GW, La and O. The start is the lowest state of this charge in an earlier search of many sites, shapes and spins, in r²SCAN and HSE06. Its relaxation is in the meta-GGA r²SCAN, as a closed shell. That state's bonds, charges and core levels are used to choose at most three atoms, within 5.5 Å of the defect. On that structure, r²SCAN, the screened hybrid HSE06 and the GGA PBEsol give each one's binding energy as the difference of two total energies (ΔSCF), without and with a whole core hole. Its electron leaves the cell, the valence electrons relax, and the atoms and the other core electrons are held. The hole has no spin, and there is no spin–orbit coupling. Such an energy holds a constant of the PAW file, so only its shift is given, from a reference in the same supercell. Our own code aligns each cell with the perfect one by its far atoms' core levels, and takes out the potential of a charged defect's images, as Kumagai and Oba's point charges (Phys. Rev. B 89, 195205) in the crystal's calculated static permittivity. Bader charges are from critic2, with the smooth valence density summed in the whole density's basins, so they can differ from all-electron ones. The warm-ups start from neutral atoms' density, which in a charged cell draws a harmless warning from VASP's mixer (BRMIX).", "definitions": "A positive shift is to a higher binding energy. It's that between two peaks of one sample, with one Fermi level, in the limit of few defects. A defect that moves the Fermi level also moves all the peaks together, which isn't counted. A charged defect's own potential is counted, with no screening by free carriers or by a nearby defect of the other sign. The initial-state part is from the Kohn–Sham core level in the ground state, and the screening part is the rest, which is negative where the electrons screen the hole better than at the reference. The final state is the one that an SCF with a closed shell reached, and there are no satellites, widths or intensities. Few atoms lie beside a dilute defect, so a shift doesn't show that its peak could be seen. A small v is a vacancy.", "lab_check": "This method missed its lab check, whose mark was a mean miss of 25%. On 36 shifts of a host's atom with one or two known bonds changed, r²SCAN's mean miss was 0.63 eV, or 56% of the measured shifts' mean size (59% in HSE06 and 52% in PBEsol). Of the 34 that were measured at 0.3 eV or more, it gave 33 the right sign and 1 almost no shift, but it gave the smaller shift of Si–H in silicon the wrong sign. All are lines of O, C, Si, Ge or As, so no metal's line was checked, and none was measured at a lone defect in a bulk crystal. They are of the same bond at a surface, at an interface or in a film, where its strain, screening and charge differ. Our shift was too large in 13 of the 14 where our defect was charged (mostly O–H), and too small in 15 of the 22 where it was neutral. On 6 shifts between two forms of a guest, mostly in heavily doped or implanted samples, r²SCAN's mean miss was 2.55 eV (89%), with every sign right. Most of that miss is from two shifts in SiO₂ between forms of opposite charge, which it made about 2.5 times too large.", "known_error": "In our tests in r²SCAN, a cell about twice as large moved 35 shifts at 16 charged defects by a mean 0.02 eV (1.5% of their mean size) and at most 0.08, and 12 shifts at 6 neutral ones by a mean 0.04 eV (6%) and at most 0.15, at a deep defect in silicon. A cutoff of 600 eV with harder PAW files for the light elements moved 20 shifts by a mean 0.01 eV (0.7%). Like atoms' core levels in the perfect cells differ by up to 0.04 eV, and mostly by under 0.01, so a shift of under 0.1 eV means little. Searching 61 defects again, with three times the random moves, found a lower state at 7 of their 183 stable charges (4%).", "notes": ["In our tests on a few gas molecules, the frozen core of this PAW file for Al put two Al 2p shifts a mean 0.15 eV (12%) off all-electron ΔSCF's in PySCF."], "lines": [{"line": "Al 2p", "atom": "Al2", "which": "the defect's own Al", "neighbours_in_r²SCAN": "4 O at 1.80 to 1.82 Å", "Bader_charge_in_r²SCAN_e": 2.46, "against": "the line of Al_La(0) in the same crystal", "shift_eV": {"r²SCAN": 0.09, "HSE06": 0.1, "PBEsol": 0.09}, "agreement_between_methods": "The three methods agree that it's within 0.1 eV of zero. They span 0.01 eV.", "parts_in_r²SCAN_eV": {"initial_state": 0.08, "screening": 0.01}, "alignment_and_images_included_in_r²SCAN_eV": 0.19, "reference_sites_in_r²SCAN": [{"neighbours": "4 O at 1.79 to 1.82 Å", "Bader_charge_e": 2.45}]}, {"line": "O 1s", "atom": "O3", "which": "the O whose bonds the defect changes most, or one of several such, which is on or near a site of its own, 1.8 Å from the nearest part of the defect", "neighbours_in_r²SCAN": "1 Al at 1.80 Å and 3 La at 2.45 to 3.00 Å", "Bader_charge_in_r²SCAN_e": -1.53, "against": "the line of O on the same kind of site in the perfect crystal", "shift_eV": {"r²SCAN": 0.53, "HSE06": 0.53, "PBEsol": 0.44}, "shift_from_the_mean_line_of_all_its_sites_eV": {"r²SCAN": 0.66, "HSE06": 0.66, "PBEsol": 0.56}, "agreement_between_methods": "The three methods agree on the sign. They span 0.09 eV, or 18% of their mean size.", "parts_in_r²SCAN_eV": {"initial_state": 0.27, "screening": 0.26}, "alignment_and_images_included_in_r²SCAN_eV": 0.04, "reference_sites_in_r²SCAN": [{"share": 0.33, "neighbours": "6 La at 2.73 Å", "Bader_charge_e": -1.44, "shift_from_the_mean_eV": -0.26}, {"is_this_atom's": true, "share": 0.67, "neighbours": "4 La at 2.37 to 2.45 Å", "Bader_charge_e": -1.36, "shift_from_the_mean_eV": 0.13}]}, {"line": "O 1s", "atom": "O5", "which": "of the O at and around the defect, the one with the largest initial-state shift, which is on or near a site of its own, 1.8 Å from the nearest part of the defect", "neighbours_in_r²SCAN": "1 Al at 1.81 Å and 3 La at 2.38 to 2.43 Å", "Bader_charge_in_r²SCAN_e": -1.5, "against": "the line of O on the same kind of site in the perfect crystal", "shift_eV": {"r²SCAN": 0.84, "HSE06": 0.88, "PBEsol": 0.77}, "shift_from_the_mean_line_of_all_its_sites_eV": {"r²SCAN": 0.97, "HSE06": 1.01, "PBEsol": 0.9}, "agreement_between_methods": "The three methods agree on the sign. They span 0.11 eV, or 13% of their mean size.", "parts_in_r²SCAN_eV": {"initial_state": 0.43, "screening": 0.41}, "alignment_and_images_included_in_r²SCAN_eV": 0.03, "reference_sites_in_r²SCAN": [{"share": 0.33, "neighbours": "6 La at 2.73 Å", "Bader_charge_e": -1.44, "shift_from_the_mean_eV": -0.26}, {"is_this_atom's": true, "share": 0.67, "neighbours": "4 La at 2.37 to 2.45 Å", "Bader_charge_e": -1.36, "shift_from_the_mean_eV": 0.13}]}], "structure_in_r²SCAN": {"shape": "One O lies between the sites, with 4 La at 2.32 to 2.57 Å and 2 O at 2.91 to 2.96 Å. One Al lies 0.59 Å from a 7-fold site of La, with 4 O at 1.80 to 1.82 Å. A 6-fold site of O is empty, 2.22 Å from the O and 3.02 Å from the Al. A 4-fold site of O is empty, 1.17 Å from the O and 5.74 Å from the Al. The two empty sites are 3.14 Å apart. Those two atoms are 4.75 Å apart. Of the host's other atoms, these have drawn together: La–O from 3.68 to 3.01 Å and O–La from 3.68 to 3.00 Å. Of the host's other atoms, these have drawn apart: La–O from 2.45 to 3.45 Å and La–O from 2.45 to 3.19 Å. The empty site of O is of kind 1 of 2, which has 6 La at 2.73 Å in the perfect crystal. The empty site of O is of kind 2 of 2, which has 4 La at 2.37 to 2.45 Å in the perfect crystal.", "largest_force_eV_per_Å": 0.03, "nearest_and_most_shifted_atoms": {"columns": "atom, x, y and z (Å from the defect's middle), Bader charge (e), and initial-state shift (eV; Al 2p, La 3d and O 1s) from its own site in the perfect crystal, or for one of the defect's own atoms from its reference", "rows": ["O1 1.242 0.185 0.760 -1.39 +0.17", "Al2 -2.322 0.297 -2.372 +2.46 +0.08", "O3 -2.252 -1.404 -1.797 -1.53 +0.27", "O4 -0.824 1.191 -1.929 -1.53 +0.26", "O5 -2.253 0.214 -4.178 -1.50 +0.43", "O6 -3.913 1.170 -2.302 -1.52 +0.26", "La7 1.672 -2.057 1.151 +2.06 +0.09", "La8 -0.605 1.613 1.046 +2.10 +0.19", "La9 3.458 1.438 1.140 +2.09 +0.43", "La10 1.504 0.448 -1.739 +2.10 +0.21", "O11 3.292 1.350 3.542 -1.37 +0.26", "La12 1.481 0.324 4.563 +2.08 +0.21", "O13 -0.359 1.386 3.517 -1.37 +0.23", "O14 1.571 -1.838 3.548 -1.37 +0.37", "La15 -0.479 -3.093 -1.790 +2.07 +0.44", "La16 -2.620 -1.961 1.133 +2.10 +0.25", "La17 -4.322 -2.989 -1.789 +2.11 +0.38", "O18 -0.515 -3.000 -4.156 -1.37 +0.40", "La19 -0.426 -2.991 4.195 +2.09 +0.35", "La20 1.512 -1.845 -4.844 +2.10 +0.44"]}, "references": {"Al_La(0)": "One Al lies 0.88 Å from a 7-fold site of La, with 4 O at 1.79 to 1.82 Å."}, "primitive_cell_Å": ["3.9352 0.0000 0.0000", "-1.9676 3.4080 0.0000", "0.0000 0.0000 6.1270"], "supercell_matrix": [[2, 4, 0], [2, -2, 0], [-1, -2, -2]], "nearest_image_Å": 13.6}, "run_times": ["r²SCAN relaxation in VASP, with core levels and a triplet's single point, 2 runs (119 to 120 atoms): 2,129 to 4,129 s each on 16 vCPUs (AMD EPYC).", "r²SCAN relaxation of the perfect cell in VASP, with core levels (120 atoms): 1,021 s on 16 vCPUs (AMD EPYC).", "r²SCAN single point in VASP, and its Bader charges in critic2, 3 runs (119 to 120 atoms): 481 to 2,855 s each on 16 vCPUs (AMD EPYC).", "r²SCAN single points without a core hole and with each, in VASP, from a semilocal warm-up, 3 runs (119 to 120 atoms): 1,868 to 4,745 s each on 16 vCPUs (AMD EPYC).", "HSE06 single point without a core hole, in VASP, from a semilocal warm-up, 3 runs (119 to 120 atoms): 1,631 to 1,659 s each on 16 vCPUs (AMD EPYC, Intel Xeon).", "HSE06 single point with a core hole, in VASP, from a semilocal warm-up, 6 runs (119 to 120 atoms): 1,027 to 2,229 s each on 16 vCPUs (AMD EPYC, Intel Xeon).", "PBEsol single points without a core hole and with each, in VASP, from a semilocal warm-up, 3 runs (119 to 120 atoms): 328 to 1,007 s each on 16 vCPUs (AMD EPYC, Intel Xeon).", "PBEsol single point without a core hole, in VASP, from a semilocal warm-up (120 atoms): 292 s on 16 vCPUs (AMD EPYC)."]}